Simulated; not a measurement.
{"formula": "Ge", "space_group": "Fd-3m", "property": "relaxed structure and ground state", "method": {"name": "B3LYP", "program": "dft", "in_general": "The crystal is relaxed with density functional theory in a plane-wave PAW code, using B3LYP, a hybrid functional that was fitted to molecules, with a fifth of exact exchange, with spin. DFT starts from a learned potential's guess (PET-MAD or PET-OMat) where that lies near the starting structure, and from the starting structure too where the guess goes far. A few collinear magnetic orders are tried wherever a moment survives, and the relaxation keeps the starting symmetry unless such an order lowers it. All this is at 0 K, for perfectly ordered crystals, without zero-point energy, spin–orbit coupling, a Hubbard U or long-range dispersion forces. Here r²SCAN relaxes each crystal first and searches its magnetic orders. B3LYP then relaxes it again on a coarser k-mesh, and its energy is corrected to the usual mesh by the change that r²SCAN shows between the two. In HSE06, where we tested it, that leaves an error of about 2 meV per atom in an insulator, and up to 20 in a metal. Where both functionals give a crystal no moments and a gap of over 0.15 eV, and r²SCAN shows that the coarser mesh displaces its structure, that is corrected in the same way."}, "caution": "Some of these results are doubtful; see the notes after them.", "values": {"volume_Å3_per_atom": 23.99, "density_g_per_cm3": 5.03, "formation_energy_eV_per_atom": 0.0, "magnetic_order": "none"}, "structure": {"origin_choice": 2, "cell": {"a": 5.768}, "sites": [["Ge", "8a", 0.125, 0.125, 0.125]], "relaxed_in": "B3LYP", "starting_structure": "a measured one from the Crystallography Open Database", "before_relaxation": {"space_group": "Fd-3m", "origin_choice": 2, "cell": {"a": 5.658}, "sites": [["Ge", "8a", 0.125, 0.125, 0.125]]}}, "measured": ["Measured at 298 K: a = 5.658 Å (Hom et al., Journal of Applied Crystallography, 1975; COD 9011999). The relaxed volume is 6.0% larger."], "notes_on_the_results": {"notes": ["Relaxed Ge: space group Fd-3m, 2 atoms in the primitive cell, 23.99 Å³ per atom, 5.03 g/cm³", "Neighbours: Ge has 4 Ge at 2.50 Å [tetrahedron].", "Formation energy: 0.000 eV per atom, from Ge (space group Fd-3m).", "Magnetism: no moments.", "r²SCAN had relaxed the crystal to 22.82 Å³ per atom.", "Band gap (B3LYP): not settled. The run ends with no gap, but an unscreened hybrid keeps a slight overlap of bands that its start had, so a gap of a few tenths of an eV isn't ruled out."]}, "run_times": {"this_calculation": ["r²SCAN single point, 5 runs (2 atoms): from 1 s (9×9×9 k-mesh) to 7 s (16×16×16 k-mesh) on 4 vCPUs, summing to 13 s.", "r²SCAN relaxation (2 atoms, 7×7×7 k-mesh, 4 steps): 2 s on 4 vCPUs (Intel Xeon 6975P-C).", "B3LYP relaxation (2 atoms, 6×6×6 k-mesh, 4 steps): 16 s on 16 vCPUs (Intel Xeon).", "r²SCAN single point with band energies, 3 runs (2 atoms, 1,024 k-points): from 2 s (bands at 9 k-points) to 7 s (bands at 467 k-points) on 4 vCPUs (Intel Xeon 6975P-C), summing to 12 s.", "B3LYP single point (2 atoms, 7×7×7 k-mesh): 4 s on 16 vCPUs (Intel Xeon).", "Together these used 7.1 vCPU-minutes."]}}